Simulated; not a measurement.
{"formula": "AgV3O8", "space_group": "P2_1/m", "property": "effective masses", "method": {"name": "r²SCAN without spin–orbit coupling or phonons, as the bare bands' conductivity masses, averaged over each edge's carriers at 300 K", "program": "The DFT code and BoltzTraP2 26.3.1"}, "notes": ["A carrier's mass is the harmonic mean over directions.", "The distance to the next band is the least at one k-point, among the states within 0.1 eV of the edge.", "Values are capped at 50 mₑ. A heavier mass is only rough, and the interpolation's noise can make it far too light.", "Coordinates of k are in the reciprocal axes of the conventional cell.", "The remaining notes are on the crystal's structure and ground state.", "r²SCAN puts Cu's and Ag's filled d levels too high, so such a compound's gap is typically 0.8 to 1.5 eV too narrow, and can close."], "caution": "Some of these results are doubtful; see the notes after them.", "values": {"electron_mass_mₑ": 2.7, "electron_masses_by_direction_mₑ": {"along b": 0.99, "at 7° from the normal to the ab plane": 13, "at 7° from a": "over 50"}, "electron_density_of_states_mass_mₑ": 5.3, "effective_density_of_conduction_states_at_300_K_per_cm3": 3.1e+20, "conduction_bottom_at": "zone-boundary point k = (0, 0, 0.5)", "distance_to_the_next_conduction_band_eV": 0.01, "hole_mass_mₑ": 7.0, "hole_masses_by_direction_mₑ": {"at 3° from the normal to the bc plane": 3.6, "at 3° from c": 8.6, "along b": 32}, "hole_density_of_states_mass_mₑ": 12, "effective_density_of_valence_states_at_300_K_per_cm3": 1e+21, "valence_top_at": "near k = (0.5, 0.19, 0)", "distance_to_the_next_valence_band_eV": 0.0}, "structure": {"cell": {"a": 7.245, "b": 3.559, "c": 12.131, "beta": 107.24}, "sites": [["Ag", "2e", 0.1879, 0.25, 0.184], ["V", "2e", 0.6839, 0.25, 0.042], ["V", "2e", 0.7395, 0.25, 0.3078], ["V", "2e", 0.8819, 0.25, 0.5766], ["O", "2e", 0.0456, 0.25, 0.4293], ["O", "2e", 0.1772, 0.25, 0.6742], ["O", "2e", 0.3983, 0.25, 0.9592], ["O", "2e", 0.524, 0.25, 0.2218], ["O", "2e", 0.6914, 0.25, 0.4484], ["O", "2e", 0.7823, 0.25, 0.6794], ["O", "2e", 0.8024, 0.25, 0.9473], ["O", "2e", 0.855, 0.25, 0.1752]], "relaxed_in": "r²SCAN", "starting_structure": "a calculated one from the Materials Project"}, "ground_state": {"method": "r²SCAN", "program": "dft", "energy_above_hull_meV_per_atom": 0, "magnetic_order": "none"}, "notes_on_the_results": {"notes": ["Electrons, whose edge lies at the zone-boundary point k = (0, 0, 0.5): 0.99 mₑ along b, 13.3 at 7° from the normal to the ab plane and 160 at 7° from a, with a harmonic mean of 2.75. Their density-of-states mass, with all bands and valleys, is 5.34 mₑ. At the edge's own wavevector, the next band lies 0.06 eV higher. Among the states within 0.1 eV of the edge, that vertical distance falls to about 0.01 eV.", "HSE06 puts the valence top near k = (0.5, 0.4, 0), so the holes' masses may differ from these.", "The gap of these bands, 0.94 eV, is well under HSE06's with spin–orbit coupling, 2.04, so their edges may be other states than the real ones, or have other shapes."], "on_the_method": {"known_error": "We have no test on bands as narrow as its holes', whose masses depend strongly on the functional, and whose real carriers often hop as small polarons."}}, "run_times": {"this_property": ["r²SCAN single point with band energies, 5 runs (24 atoms, 72 k-points): from 20 s (bands at 55 k-points) to 44 s (bands at 320 k-points) on 16 vCPUs, summing to 2.6 min.", "BoltzTraP2, band interpolation and Boltzmann transport (24 atoms, 6 bands, 562 irreducible k-points): 8 s on 4 vCPUs (AMD EPYC).", "Together these used 42 vCPU-minutes."]}}